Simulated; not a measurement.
{"formula": "Rb2Mg2S3", "space_group": "C2/m", "property": "relaxed structure and formation energy", "method": {"name": "r²SCAN+rVV10", "program": "dft"}, "notes": ["A learned potential took the relaxation's first steps, and DFT finished it. No distortion of lower symmetry was looked for, except any that an order of spins or orbitals brings, so the crystal may be unstable against one.", "The hull is built from a list of measured and predicted phases of these elements, in the same method. Most of those were relaxed by a learned potential and then loosely by DFT, which in a few left the potential's cell as it was.", "A label such as S1 counts that element's sites, in the structure's order.", "The formation energy is relative to bcc Rb, hcp Mg and orthorhombic S₈.", "Our list of phases has no other structure of this formula, so none was compared.", "The gap in r²SCAN+rVV10 is typically 20 to 30% too narrow, by our tests."], "structure": {"cell": {"a": 13.656, "b": 4.108, "c": 8.117, "beta": 123.34}, "sites": [["Rb", "4i", 0.4353, 0, 0.6491], ["Mg", "4i", 0.1921, 0, 0.071], ["S", "2a", 0, 0, 0], ["S", "4i", 0.1923, 0, 0.7621]], "relaxed_in": "r²SCAN+rVV10", "before_relaxation": {"source": "a calculated one from the Alexandria database", "space_group": "C2/m", "cell": {"a": 13.876, "b": 4.172, "c": 8.199, "beta": 122.97}, "sites": [["Rb", "4i", 0.4326, 0, 0.6518], ["Mg", "4i", 0.1907, 0, 0.0679], ["S", "2a", 0, 0, 0], ["S", "4i", 0.1965, 0, 0.7658]]}}, "values": {"formation_energy_eV_per_atom": -1.561, "energy_above_hull_meV_per_atom": 12, "cohesive_energy_eV_per_atom": 3.64, "band_gap_eV": 2.83, "gap_is_direct": false, "least_direct_gap_eV": 2.87, "density_g_per_cm3": 2.76, "volume_Å3_per_atom": 27.17, "magnetic_order": "none", "dimensions_of_bonding": 3, "is_polar": false, "nearest_neighbours_Å": {"Mg–S": 2.36, "Rb–S": 3.22}, "neighbours": {"Rb": "7 S at 3.22 to 3.90 Å, 1 Rb at 3.70 Å and 5 Mg (2 at 3.88, 1 at 3.99 and 2 at 4.09 Å)", "Mg": "4 S (1 at 2.36, 2 at 2.49 and 1 at 2.51 Å) [MgS₄ tetrahedron, angles 101 to 115°]", "S1": "2 Mg at 2.36 Å (180° apart) and 4 Rb at 3.22 Å", "S2": "3 Mg (2 at 2.49 and 1 at 2.51 Å) and 5 Rb (2 at 3.46, 2 at 3.72 and 1 at 3.90 Å)"}, "shortest_distances_of_other_pairs_Å": {"Mg–Mg": 3.17}, "lowest_mixture_of_other_formulas": [{"formula": "Rb2Mg3S4", "space_group": "Ibam", "share_of_atoms": 0.643, "formation_energy_eV_per_atom": -1.604, "structure_is_by_analogy": true}, {"formula": "Rb2MgS2", "space_group": "Ibam", "share_of_atoms": 0.357, "formation_energy_eV_per_atom": -1.518, "structure_is_from": "OQMD"}], "energy_above_that_mixture_meV_per_atom": 12}, "notes_on_the_results": {"notes": ["Through its 4 S, Mg shares edges with 2 Mg, and corners with 3 Mg (Mg–S–Mg 111 to 180°). That count leaves out Rb.", "The relaxed crystal is itself among the listed phases, one from Alexandria.", "No moments survive from a start with parallel spins.", "The band gap is indirect, from the zone-boundary point k = (1, 0, −0.5) to Γ. The least direct gap lies at Γ. Here k is in the reciprocal axes of the conventional cell."], "on_the_method": {"known_error": "On compounds with a large volume per atom in our tests, it missed measured formation enthalpies by 0.06 eV per atom and volumes by 1.7% on average. Its competing phases and elements may have used any of our builds. Put on one zero, their energies agreed within 0.13 meV per atom in nine of ten, but about one magnetic run in fifty ended in another state."}}, "run_times": {"relaxation_and_ground_state": ["The learned potential PET-MAD, first guess at the structure, which DFT may not use (7 atoms): 18 s on 4 vCPUs (Intel Xeon).", "r²SCAN+rVV10 single point, 2 runs (7 atoms): 10 s (48 k-points, spin-polarised) and 10 s (225 k-points) on 4 vCPUs.", "r²SCAN+rVV10 relaxation (7 atoms, 48 k-points, 5 steps): 12 s on 4 vCPUs (Intel Xeon 6975P-C).", "r²SCAN+rVV10 single point with band energies, 2 runs (7 atoms, 48 k-points): 7 s (bands at 21 k-points) and 14 s (bands at 106 k-points) on 4 vCPUs (Intel Xeon 6975P-C).", "Together these used 4.7 vCPU-minutes."]}}